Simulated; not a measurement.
{"formula": "C20H13Br2P", "space_group": "P-1", "property": "band gap", "method": {"name": "HSE06, without phonons or spin–orbit coupling, but for the values that name the coupling", "program": "dft", "known_error": ""}, "notes": ["Coordinates of k are in the reciprocal axes of the conventional cell."], "values": {"band_gap_eV": 3.75, "gap_type": "indirect", "valence_top_at": "zone-boundary point k = (−0.5, 0.5, 0.5)", "conduction_bottom_at": "zone-boundary point k = (0, 0.5, −0.5)", "least_direct_gap_eV": 3.79, "least_direct_gap_at": "zone-boundary point k = (0, 0.5, −0.5)", "band_gap_with_spin_orbit_eV": 3.75}, "structure": {"cell": {"a": 9.413, "b": 9.997, "c": 10.386, "alpha": 100.32, "beta": 108.76, "gamma": 110.04}, "sites": [["C", "2i", 0.0197, 0.0139, 0.2464], ["C", "2i", 0.017, 0.8798, 0.2685], ["C", "2i", 0.0906, 0.1989, 0.6751], ["C", "2i", 0.086, 0.9317, 0.7204], ["C", "2i", 0.0902, 0.4383, 0.1534], ["C", "2i", 0.0965, 0.6775, 0.2781], ["C", "2i", 0.1172, 0.8043, 0.243], ["C", "2i", 0.1635, 0.3413, 0.1353], ["C", "2i", 0.1793, 0.5793, 0.2612], ["C", "2i", 0.1939, 0.1422, 0.6404], ["C", "2i", 0.1924, 0.0093, 0.6644], ["C", "2i", 0.2276, 0.5247, 0.7714], ["C", "2i", 0.2702, 0.6559, 0.7347], ["C", "2i", 0.3161, 0.5286, 0.9102], ["C", "2i", 0.328, 0.3828, 0.2251], ["C", "2i", 0.3443, 0.6175, 0.3509], ["C", "2i", 0.3995, 0.7899, 0.8362], ["C", "2i", 0.4191, 0.5216, 0.3335], ["C", "2i", 0.4454, 0.6623, 0.0105], ["C", "2i", 0.4877, 0.7933, 0.9735], ["H", "2i", 0.0379, 0.5938, 0.9171], ["H", "2i", 0.1053, 0.0757, 0.2061], ["H", "2i", 0.0836, 0.8268, 0.7365], ["H", "2i", 0.0919, 0.2335, 0.0501], ["H", "2i", 0.2017, 0.6534, 0.6272], ["H", "2i", 0.2733, 0.1988, 0.5925], ["H", "2i", 0.2723, 0.9646, 0.6357], ["H", "2i", 0.2828, 0.4273, 0.9398], ["H", "2i", 0.3865, 0.3081, 0.2121], ["H", "2i", 0.4318, 0.8911, 0.8064], ["H", "2i", 0.4099, 0.1029, 0.948], ["H", "2i", 0.4532, 0.4459, 0.595], ["H", "2i", 0.5129, 0.6647, 0.1181], ["P", "2i", 0.049, 0.3546, 0.6367], ["Br", "2i", 0.2678, 0.8841, 0.1618], ["Br", "2i", 0.4723, 0.8041, 0.504]], "relaxed_in": "r²SCAN+rVV10", "starting_structure": "a measured one from the Crystallography Open Database"}, "ground_state": {"method": "r²SCAN+rVV10", "program": "dft", "energy_above_hull_meV_per_atom": 219, "band_gap_eV": 3.02, "magnetic_order": "none"}, "notes_on_the_results": {"notes": ["Spin–orbit coupling doesn't change the gap in r²SCAN on this structure, and so is taken not to change HSE06's."]}, "run_times": {"this_property": ["HSE06 single point with band energies (72 atoms, 8 k-points, bands at 4 k-points): 59 s on 32 vCPUs (Intel Xeon).", "r²SCAN single point, 2 runs (72 atoms): 23 s (4×4×4 k-mesh) and 29 s (18 k-points) on 16 vCPUs.", "r²SCAN single point with band energies, 2 runs (72 atoms, 18 k-points): 41 s (bands at 29 k-points) and 1.9 min (bands at 68 k-points) on 16 vCPUs (Intel Xeon).", "r²SCAN+SOC single point with band energies (72 atoms, 18 k-points, with a search for the band edges over many further k-points): 86 s on 16 vCPUs (Intel Xeon).", "Together these used 1.8 vCPU-hours.", "Of these, the runs added for a study of the band edges with spin–orbit coupling (methods run: r²SCAN, r²SCAN+SOC) used 79 vCPU-minutes.", "A calculation may also rest on runs that weren't added for it."]}}